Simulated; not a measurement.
{"formula": "Cs4CdGe2O7", "space_group": "P-1", "property": "refractive index and optical absorption", "method": {"name": "r²SCAN by independent particles, moved to HSE06's gap, without excitons, local fields, phonons or spin–orbit coupling", "program": "dft", "known_error": "In our tests on 54 crystals with direct gaps over 1.2 eV, it missed the refractive index measured below the gap by 3% on average, while Abbe numbers were about a quarter too high, and absorption near the edge was often only half the measured."}, "notes": ["The onsets share the error of HSE06's gap. In our tests on 31 oxides and halides of Zn, Cd, Ga, In, Ge, Sn or Sb, HSE06's gap was nearly always narrower than the measured one, by 0.55 eV on average.", "The remaining notes are on the crystal's structure and ground state.", "The gap in r²SCAN is typically 20 to 30% too narrow, by our tests."], "values": {"refractive_index_at_long_wavelengths": 1.69, "electronic_permittivity": 2.86, "refractive_index_at_589_nm": 1.72, "refractive_index_at_589_nm_by_polarisation": {"at 18° from c": 1.7, "at 13° from a": 1.71, "at 41° from b": 1.75}, "birefringence_at_long_wavelengths": 0.049, "birefringence_at_589_nm": 0.054, "abbe_number": 36, "onset_of_direct_absorption_at_1_per_μm_eV": 4.42, "onset_above_band_gap_eV": 0.69, "onset_of_direct_absorption_at_10_per_μm_eV": 5.33, "direct_absorption_at_589_nm_per_μm": 0, "efficiency_of_an_ideal_solar_cell_0.5_μm_thick_by_direct_absorption_percent": 0.0}, "structure": {"cell": {"a": 6.786, "b": 7.431, "c": 7.61, "alpha": 112.71, "beta": 101.18, "gamma": 105.66}, "sites": [["Cs", "2i", 0.1869, 0.4265, 0.776], ["Cs", "2i", 0.4163, 0.9503, 0.7135], ["Cd", "1a", 0, 0, 0], ["Ge", "2i", 0.2857, 0.4293, 0.2777], ["O", "1h", 0.5, 0.5, 0.5], ["O", "2i", 0.037, 0.2738, 0.2801], ["O", "2i", 0.2915, 0.6553, 0.2616], ["O", "2i", 0.3238, 0.239, 0.0711]], "relaxed_in": "r²SCAN", "starting_structure": "a calculated one from the Open Quantum Materials Database"}, "ground_state": {"method": "r²SCAN", "program": "dft", "energy_above_hull_meV_per_atom": 43, "magnetic_order": "none"}, "notes_on_the_results": {"notes": ["Every transition is moved up by 0.96 eV, which makes the least direct gap 3.88 eV, as in HSE06. The band gap in HSE06 is 3.72 eV, and without phonons nothing is absorbed between the two.", "The transition across r²SCAN's least direct gap, at Γ, is forbidden or nearly so: its Kane energy 2|p|²/m is under 0.01 eV. The first transition at that point whose mean Kane energy is 1 eV or more lies 1.16 eV higher.", "Direct absorption that is under 1 per μm, but can still matter in a thick piece, begins at the least direct gap of 3.88 eV.", "Some polarisation reaches 1 per μm at 4.29 eV, and at 4.99 eV all of them do, a spread of 0.71 eV. The first polarisation lies at 53° from a and the last at 21° from b, 68° apart.", "Up to 11 eV, the mean ε₂, smoothed by 0.1 eV, has peaks of 1.5 at 6.3 eV and 2.4 at 8.0 eV."]}, "run_times": {"this_property": ["HSE06 single point with band energies (14 atoms, 36 k-points, bands at 6 k-points): 40 s on 16 vCPUs (Intel Xeon).", "r²SCAN single point with independent-particle optics (14 atoms, 60 k-points, 123 bands, k·p interpolation between the k-points): 91 s on 4 vCPUs (Intel Xeon).", "r²SCAN single point with independent-particle optics (14 atoms, 60 k-points, 1 k-point for the optics, 28 empty bands): 45 s on 4 vCPUs (Intel Xeon).", "Together these used 20 vCPU-minutes."]}}